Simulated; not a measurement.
{"formula": "ZrNbAg", "space_group": "P4/nmm", "property": "Bader charges", "method": {"name": "r²SCAN, with Bader's analysis of the density", "program": "our DFT code", "known_error": "In our tests on over 100 crystals, our DFT code's and VASP's mean charges of an element differed by 0.01 e in the median, and by about 0.3 e at most, in perchlorates, where our DFT code's match a calculation with all the electrons."}, "notes": ["A Bader charge is not an oxidation state: in a salt it's usually smaller, and in an alloy it also counts how the atoms share the space.", "Our own script averages the atoms' charges, and gives any maximum of the density on a bond between two like atoms of a non-metal or metalloid to those atoms.", "Electrons between the atoms, as in an electride, count as an atom's unless the density has a maximum there."], "values": {"mean_charges_e": {"Zr": 1.07, "Nb": -0.35, "Ag": -0.72}, "mean_basin_volumes_Å3": {"Zr": 16.5, "Nb": 20.6, "Ag": 20.6}}, "structure": {"origin_choice": 2, "cell": {"a": 3.425, "c": 9.833}, "sites": [["Zr", "2c", 0.25, 0.25, 0.2463], ["Nb", "2c", 0.25, 0.25, 0.576], ["Ag", "2c", 0.25, 0.25, 0.9243]], "relaxed_in": "r²SCAN", "starting_structure": "a calculated one from the Alexandria database"}, "ground_state": {"method": "r²SCAN", "program": "our DFT code", "energy_above_hull_meV_per_atom": 8, "magnetic_order": "none"}, "run_times": {"this_property": ["Our DFT code, r²SCAN single point with Bader charges (6 atoms, 768 k-points): 17 s on 4 vCPUs (AMD EPYC)."]}}